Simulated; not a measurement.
{"formula": "W3MoTe6Se2", "space_group": "P-6m2", "property": "effective masses", "method": {"name": "r²SCAN+rVV10 without spin–orbit coupling or phonons, as the bare bands' conductivity masses, averaged over each edge's carriers at 300 K", "program": "The DFT code and BoltzTraP2 26.3.1", "known_error": "In our tests on two lead chalcogenides, of whose gaps spin–orbit coupling takes much, masses without it were about four times the measured ones or more."}, "notes": ["A carrier's mass is the harmonic mean over directions.", "The distance to the next band is the least at one k-point, among the states within 0.1 eV of the edge.", "Values are capped at 50 mₑ. A heavier mass is only rough, and the interpolation's noise can make it far too light.", "The remaining notes are on the crystal's structure and ground state.", "With spin–orbit coupling a gap in r²SCAN+rVV10 is usually too narrow, so it needn't be nearer the real one than the gap without."], "caution": "Some of these results are doubtful; see the notes after them.", "values": {"electron_mass_mₑ": 0.68, "electron_masses_by_direction_mₑ": {"in the ab plane": 0.45, "along c": "over 50"}, "electron_density_of_states_mass_mₑ": 1.2, "effective_density_of_conduction_states_at_300_K_per_cm3": 3.3e+19, "conduction_bottom_at": "K", "distance_to_the_next_conduction_band_eV": 1.16, "hole_mass_mₑ": 0.74, "hole_masses_by_direction_mₑ": {"in the ab plane": 0.5, "along c": 23}, "hole_density_of_states_mass_mₑ": 1.1, "effective_density_of_valence_states_at_300_K_per_cm3": 3.1e+19, "valence_top_at": "K", "distance_to_the_next_valence_band_eV": 0.08}, "structure": {"cell": {"a": 3.478, "c": 27.865}, "sites": [["W", "1a", 0, 0, 0], ["W", "2h", "1/3", "2/3", 0.2572], ["Mo", "1b", 0, 0, 0.5], ["Te", "2g", 0, 0, 0.1918], ["Te", "2g", 0, 0, 0.3227], ["Te", "2h", "1/3", "2/3", 0.0654], ["Se", "2h", "1/3", "2/3", 0.4424]], "relaxed_in": "r²SCAN+rVV10", "starting_structure": "a calculated one from the Alexandria database"}, "ground_state": {"method": "r²SCAN+rVV10", "program": "dft", "energy_above_hull_meV_per_atom": 59, "magnetic_order": "none"}, "notes_on_the_results": {"notes": ["Spin–orbit coupling, which is left out, takes much of HSE06's gap, so the real masses may be far from these, and even several times lighter.", "Electrons, whose edge lies at K: 0.45 mₑ in the ab plane and over 100000 along c, with a harmonic mean of 0.68. Their density-of-states mass, with all bands and valleys, is 1.21 mₑ. At the edge's own wavevector, the next band lies 1.17 eV higher. Among the states within 0.1 eV of the edge, that vertical distance falls to about 1.16 eV.", "With spin–orbit coupling HSE06 leaves little or no gap, so the real crystal may be a semimetal without these band edges.", "The remaining notes are on the crystal's structure and ground state.", "In r²SCAN+rVV10, a gap as narrow as this crystal's is often half the real one, or less."]}, "run_times": {"this_property": ["r²SCAN+rVV10 single point with band energies, 5 runs (12 atoms, 162 k-points): from 16 s (bands at 38 k-points) to 40 s (bands at 320 k-points) on 16 vCPUs (AMD EPYC), summing to 2.1 min.", "r²SCAN+rVV10 single point with band energies (12 atoms, 162 k-points, bands at 1 k-point): 21 s on 4 vCPUs (AMD EPYC).", "BoltzTraP2, band interpolation and Boltzmann transport (12 atoms, 4 bands, 123 irreducible k-points): 5 s on 4 vCPUs (AMD EPYC).", "Together these used 36 vCPU-minutes."]}}